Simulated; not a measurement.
{"formula": "CaIn5", "space_group": "Immm", "property": "orbital make-up of the electronic states", "method": {"name": "r²SCAN, with Löwdin's projections of the states", "program": "our DFT code", "known_error": "In our tests on 61 crystals, our DFT code and VASP agreed within 0.05 eV on a centre and 1 point on a share nine times in ten, but another choice of orbitals often changes a share by 10 to 60% of itself, and typically moves a centre by 0.1 eV, or by 0.3 for an early metal's d and 0.7 for a metal's p."}, "notes": ["Our DFT code projects the states on free atoms' orbitals, made orthogonal by Löwdin's method, and our own script averages over energy, so counts and shares are approximate.", "A shell's centre is the mean energy of the middle 80% of its filled states, over all its element's atoms, and its marks are the means around their 10% and 90% points. Its count includes its share of the bonds, so a formally empty shell has one too.", "Energies are from the Fermi level, and states are counted down to −17 eV. A shell may have gaps between its marks, so its centre is a mean and needn't be a level. Weight in a distant band can pull a mark far out, and the centre too.", "Densities of states are of both spins, and are converged to about 5%, except beside narrow peaks and in dips. Those at the Fermi level are averaged over about 0.1 eV, so beside a steep edge they take in its tail.", "The rest of the states lies in shells that aren't named, such as most elements' outer s, or in no orbital, as between the atoms. Most metals' empty p shells aren't projected on, so their neighbours' counts and shares take in part of that weight.", "The empty d shell of Ca is projected on for the shares, and not for the counts.", "The d shell of Ca is wide enough to take in part of the neighbours' states, so its weight at the Fermi level can be too high.", "These states are calculated without spin–orbit coupling, which would split In 5p."], "structure": {"cell": {"a": 5.16, "b": 6.559, "c": 9.259}, "sites": [["Ca", "2a", 0, 0, 0], ["In", "2d", 0.5, 0, 0.5], ["In", "8l", 0, 0.2474, 0.3337]], "relaxed_in": "r²SCAN", "starting_structure": "a calculated one from the Alexandria database"}, "values": {"filled_shells": {"In 5s": {"electrons_per_atom": 1.3, "centre_eV": -5.02, "lower_mark_eV": -8.3, "upper_mark_eV": -1.4}, "In 5p": {"electrons_per_atom": 2.0, "centre_eV": -3.08, "lower_mark_eV": -7.3, "upper_mark_eV": -0.5}}, "states_at_the_fermi_level_per_eV_per_atom": 0.42, "mean_states_per_eV_per_atom_in_ranges_from_the_fermi_level": {"−1.5 to 0 eV": 0.44, "−0.3 to 0 eV": 0.42, "0 to 0.3 eV": 0.46, "0 to 1.5 eV": 0.48}, "shares_at_the_fermi_level_percent": {"In 5p": 65, "In 5s": 17, "Ca 3d": 15, "the rest": 3}, "states_at_the_fermi_level_per_eV_per_atom_of_its_element": {"Ca 3d": 0.38, "In 5s": 0.084, "In 5p": 0.33}}, "ground_state": {"method": "r²SCAN", "program": "our DFT code", "energy_above_hull_meV_per_atom": 35, "magnetic_order": "none"}, "notes_on_the_results": {"notes": ["Within 1.5 eV of the Fermi level the density of states, per eV and atom and averaged over about 0.1 eV, is highest (0.60) at +1.45 eV. Within 1.5 eV of the Fermi level it is lowest (0.41) at −0.05 eV."]}, "run_times": {"this_property": ["Our DFT code, r²SCAN single point with density of states, 2 runs (6 atoms, 9×9×9 k-mesh, 16×16×16 k-mesh for the density of states): 19 to 24 s each on 16 vCPUs.", "Of these, the runs added for the analysis of the shells (methods run: r²SCAN) used 5.1 vCPU-minutes.", "Of these, the runs added for the analysis of the Fermi level (methods run: r²SCAN) used 6.4 vCPU-minutes.", "A calculation may also rest on runs that weren't added for it."]}}